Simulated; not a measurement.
{"formula": "Ba2P2TeO9", "space_group": "P-1", "property": "point defect", "of": {"defect": "Te on Ba's site", "site_is_one_of": [["Ba", "2i", 0.1027, 0.3834, 0.2434], ["Ba", "2i", 0.3673, 0.8052, 0.4173]]}, "method": {"name": "HSE06 supercell at one k-point, with the atoms held where r²SCAN left them after a search in PBEsol, and corrected for its size", "program": "VASP 6.6.1, with our DFT code for the band gap and the permittivities, and pydefect 0.10.1 for the correction"}, "notes": ["Charges from +4 to −2 were calculated, in a supercell of 84 atoms whose images lie 10.3 Å apart. There, at one mean-value k-point, away from Γ, VASP relaxed 27 defect structures with PBEsol, and then, with r²SCAN, the best at each charge that the defect held. A relaxation stops, often at its first step in the second functional, once it is predicted to gain under 4 meV more in the first or 8 meV in the second, and that gain is counted. One that runs out of steps may have up to 50 meV left. The size correction (after Kumagai and Oba) uses a static permittivity of 8.0 to 15.3 by axis.", "Only the nearest neighbours are listed, so longer bonds may be left out.", "The remaining notes are on the crystal's structure and ground state.", "The gap in r²SCAN is typically 20 to 30% too narrow, by our tests."], "caution": "Some of these results are doubtful; see the notes after them.", "values": {"host_band_gap_eV": 5.16, "stable_charges": [2, 0, -1, -2], "further_charges_may_be_stable": true, "transition_levels": [{"charges": "+2/0", "above_valence_band_eV": 2.63, "below_conduction_band_eV": 2.53}, {"charges": "0/-1", "above_valence_band_eV": 3.72, "below_conduction_band_eV": 1.44}, {"charges": "-1/-2", "above_valence_band_eV": 4.11, "below_conduction_band_eV": 1.05}]}, "structure": {"cell": {"a": 6.955, "b": 7.407, "c": 8.934, "alpha": 76.84, "beta": 80.1, "gamma": 75.66}, "sites": [["Ba", "2i", 0.1027, 0.3834, 0.2434], ["Ba", "2i", 0.3673, 0.8052, 0.4173], ["P", "2i", 0.1381, 0.1213, 0.6463], ["P", "2i", 0.3775, 0.5193, 0.8172], ["Te", "2i", 0.3525, 0.8883, 0.9555], ["O", "2i", 0.0366, 0.7083, 0.3494], ["O", "2i", 0.0687, 0.9352, 0.6745], ["O", "2i", 0.199, 0.5261, 0.94], ["O", "2i", 0.2767, 0.1104, 0.7763], ["O", "2i", 0.2799, 0.149, 0.4942], ["O", "2i", 0.3302, 0.5211, 0.6568], ["O", "2i", 0.3792, 0.0726, 0.0998], ["O", "2i", 0.4476, 0.6544, 0.1439], ["O", "2i", 0.4688, 0.6999, 0.8051]], "relaxed_in": "r²SCAN", "starting_structure": "a calculated one from the Materials Project"}, "ground_state": {"method": "r²SCAN", "program": "our DFT code", "energy_above_hull_meV_per_atom": 0, "magnetic_order": "none"}, "notes_on_the_results": {"notes": ["VASP then ran HSE06 on five of the defect's structures and on the perfect cell, with the atoms held. Those are the states that were stable in r²SCAN or might become so, and the hybrid hasn't tested any other charge. The valence-band top is the perfect cell's highest level, moved by r²SCAN's step from its k-point to the true top, and the gap of 5.2 eV is HSE06's by our DFT code. These values leave out spin–orbit coupling, which narrows the ground state's gap by 0.03 eV.", "As the Fermi level rises through the gap, the defect's charge goes from +2 to 0, then −1, then −2. (+2/0) lies 2.63 eV above the valence-band top and 2.53 eV below the conduction-band bottom. It takes more than one electron at once, but there the charge +1 lies 0.07 eV higher, so near that a negative U isn't shown. (0/−1) lies 3.72 eV above the valence-band top and 1.44 eV below the conduction-band bottom. (−1/−2) lies 4.11 eV above the valence-band top and 1.05 eV below the conduction-band bottom.", "Counting from the valence-band top, the study from r²SCAN's energies, in the same gap, has (+2/+1) at 2.55 eV; (+1/0) at 2.63 eV; (0/−1) at 3.58 eV; (−1/−2) at 4.25 eV.", "At a charge of +2, it has 7 O at 1.99 to 2.93 Å, where Ba had 9 O at 2.67 to 3.07 Å (of which 2 O are now 3.45 to 3.69 Å away), and lies 0.4 Å off the site, and one O atom has moved 0.9 Å towards the defect's site. At a charge of 0, it has 4 O at 2.07 to 2.84 Å, where Ba had 9 O at 2.67 to 3.07 Å (of which 5 O are now 3.10 to 3.51 Å away), and lies 0.3 Å off the site. At a charge of −1, with one unpaired electron and 80% of the atoms' spin on two Te, it has 4 O at 2.05 to 3.03 Å, where Ba had 9 O at 2.67 to 3.07 Å (of which 5 O are now 3.05 to 3.57 Å away), and lies 0.5 Å off the site, and one O atom has moved 1.3 Å away from the defect's site. At a charge of −2, it has 2 O at 2.19 to 2.53 Å, where Ba had 9 O at 2.67 to 3.07 Å (of which 7 O are now 3.19 to 4.04 Å away), and lies 1.0 Å off the site, and 2 O atoms have moved 0.8 to 0.9 Å away from the defect's site.", "It didn't settle on every site, so a lower one may have been missed.", "In the study in r²SCAN, the last electron at a charge of −1 and −2 is bound hardly more deeply, if at all, than one that traps itself in the perfect crystal, which gains 1.51 eV with its self-interaction avoided. So it may belong or pass to the host, and those charges may not be stable. HSE06 often makes so wide a gap too narrow, by a few tenths of an eV or, in the widest, by over 2 eV, so levels may lie further from one edge or both than is given, and one just inside the true gap may be missed."], "on_the_method": {"known_error": "This sort of defect wasn't checked systematically, but donors' levels deeper than 0.1 eV were 0.3 eV from measured ones on average, and anion vacancies' 0.5 eV."}}, "run_times": {"this_property": ["Our DFT code, r²SCAN single point (28 atoms, 24 k-points): 24 s on 4 vCPUs (AMD EPYC).", "Our DFT code, HSE06 single point with band energies (28 atoms, 18 k-points, bands at 3 k-points): 4.6 min on 16 vCPUs (AMD EPYC).", "Our DFT code, r²SCAN single point with band energies (28 atoms, 48 k-points, bands at 4 k-points): 13 s on 16 vCPUs (AMD EPYC).", "Our DFT code, r²SCAN DFPT Γ-point phonons, permittivity and Born charges with their ground state (28 atoms, 24 k-points, further k-points of its own for the field's response): 83 s on 16 vCPUs (AMD EPYC).", "pydefect, finite-size charge corrections, 29 runs: 2 to 3 s each on 4 vCPUs (AMD EPYC), summing to 69 s.", "Its runs, timed or not, include those on the perfect crystal, and the semilocal search for the defect's structures."]}}